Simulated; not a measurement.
{"formula": "Ce5AcN6", "space_group": "C2/m", "property": "Bader charges", "method": {"name": "r²SCAN, with Bader's analysis of the density", "program": "our DFT code", "known_error": "In our tests on over 100 crystals, our DFT code's and VASP's mean charges of an element differed by 0.01 e in the median, and by about 0.3 e at most, in perchlorates, where our DFT code's match a calculation with all the electrons."}, "notes": ["A Bader charge is not an oxidation state: in a salt it's usually smaller, and in an alloy it also counts how the atoms share the space.", "Our own script averages the atoms' charges, and gives any maximum of the density on a bond between two like atoms of a non-metal or metalloid to those atoms.", "Electrons between the atoms, as in an electride, count as an atom's unless the density has a maximum there.", "The values leave out spin–orbit coupling.", "The remaining notes are on the crystal's structure and ground state.", "r²SCAN leaves the 4f electron of trivalent Ce at the Fermi level, which can make an insulator a metal. A partly filled 4f shell has several states in r²SCAN, and a calculation can end in one that is up to 0.1 eV per atom above the lowest.", "r²SCAN can give a metal moments that are too large, or that the real one lacks, and can choose the wrong order."], "caution": "The crystal's structure or ground state is in some doubt; see the notes after the results.", "structure": {"cell": {"a": 6.317, "b": 10.933, "c": 6.308, "beta": 109.48}, "sites": [["Ce", "2a", 0, 0, 0], ["Ce", "4g", 0, 0.3316, 0], ["Ce", "4h", 0, 0.1663, 0.5], ["Ac", "2d", 0, 0.5, 0.5], ["N", "4i", 0.2321, 0, 0.757], ["N", "8j", 0.2369, 0.1758, 0.2392]], "relaxed_in": "r²SCAN", "starting_structure": "a calculated one from the Alexandria database"}, "values": {"mean_charges_e": {"Ce": 1.78, "Ac": 1.76, "N": -1.78}, "mean_basin_volumes_Å3": {"Ce": 18.4, "Ac": 22.5, "N": 15.2}}, "ground_state": {"method": "r²SCAN", "program": "our DFT code", "energy_above_hull_meV_per_atom": 23, "magnetic_order": "ferromagnetic", "kind_of_order_is_decided_in_this_method": false}, "notes_on_the_results": {"notes": ["The remaining notes are on the crystal's structure and ground state.", "The magnetic order is undecided, since the lowest states are too close to rank with confidence."]}, "run_times": {"this_property": ["Our DFT code, r²SCAN single point with Bader charges (12 atoms, 8×8×8 k-mesh, spin-polarised): 2.6 min on 16 vCPUs (Intel Xeon)."]}}